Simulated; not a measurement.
{"formula": "Na2Pt(OH)6", "space_group": "P-3", "property": "spin–orbit splittings at the band edges", "method": {"name": "r²SCAN with spin–orbit coupling", "program": "dft", "known_error": "In our tests on 11 semiconductors with no atom heavier than tellurium, r²SCAN's split-off energies were typically 5% under the measured ones (in Carrier and Wei, arXiv:cond-mat/0403409), while its gaps are usually too narrow, and its spin splittings have had only one test against measurement (Sakano et al., arXiv:1205.3005)."}, "notes": ["The bands, and so the gap, were made self-consistent with spin–orbit coupling, with no atom moved.", "The crystal has an inversion, which with time reversal keeps every level twofold, so no band's spins are split.", "The remaining notes are on the crystal's structure and ground state.", "In our tests on compounds of Rh, Ir, Pd, Pt or Au with oxygen or a halogen, the gap in r²SCAN+rVV10 was typically 30 to 50% narrower than HSE06's, which may itself be too wide."], "values": {"r²SCAN_gap_without_the_coupling_eV": 3.05, "r²SCAN_gap_with_the_coupling_eV": 3.03, "valence_top_at": "H", "conduction_bottom_at": "L", "valence_spin_splitting_meV": 0, "valence_spin_splitting_coefficient_α_eV_Å": 0, "conduction_spin_splitting_meV": 0, "conduction_spin_splitting_coefficient_α_eV_Å": 0}, "structure": {"cell": {"a": 5.758, "c": 4.545}, "sites": [["Na", "2d", "1/3", "2/3", -0.056], ["Pt", "1a", 0, 0, 0], ["O", "6g", 0.0216, 0.3025, 0.247], ["H", "6g", 0.1479, 0.3325, 0.4057]], "relaxed_in": "r²SCAN+rVV10", "starting_structure": "a measured one, of the deuterated compound, from the Crystallography Open Database"}, "ground_state": {"method": "r²SCAN+rVV10", "program": "dft", "energy_above_hull_meV_per_atom": 0, "magnetic_order": "none"}, "notes_on_the_results": {"notes": ["Without the coupling, neither edge is a threefold level that lies clear of the other bands, so no split-off energy is given.", "The remaining notes are on the crystal's structure and ground state.", "Its volume ends 7% smaller than in the measured structure from which it began. The calculation leaves out thermal and zero-point expansion."]}, "run_times": {"this_property": ["r²SCAN single point, 2 runs (15 atoms): 7 s (80 k-points) and 14 s (324 k-points) on 4 vCPUs (AMD EPYC).", "r²SCAN single point with band energies (15 atoms, 80 k-points, bands at 106 k-points): 8 s on 16 vCPUs (AMD EPYC).", "r²SCAN single point with band energies, 2 runs (15 atoms, 80 k-points): 8 s (bands at 21 k-points) and 10 s (bands at 54 k-points) on 4 vCPUs (AMD EPYC).", "r²SCAN+SOC single point with band energies (15 atoms, 80 k-points, with a search for the band edges over many further k-points): 6 s on 16 vCPUs (AMD EPYC).", "Together these used 6.3 vCPU-minutes."]}}